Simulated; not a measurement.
{"formula": "RuIr2Ga4", "space_group": "I4/mmm", "property": "orbital make-up of the electronic states", "method": {"name": "r²SCAN, with Löwdin's projections of the states", "program": "our DFT code", "known_error": "In our tests on 61 crystals, our DFT code and VASP agreed within 0.05 eV on a centre and 1 point on a share nine times in ten, but another choice of orbitals often changes a share by 10 to 60% of itself, and typically moves a centre by 0.1 eV, or by 0.3 for an early metal's d and 0.7 for a metal's p."}, "notes": ["Our DFT code projects the states on free atoms' orbitals, made orthogonal by Löwdin's method, and our own script averages over energy, so counts and shares are approximate.", "A shell's centre is the mean energy of the middle 80% of its filled states, over all its element's atoms, and its marks are the means around their 10% and 90% points. Its count includes its share of the bonds, so a formally empty shell has one too.", "Energies are from the Fermi level, and states are counted down to −12 eV, or −17 for Ga 4s and Ga 4p. A shell may have gaps between its marks, so its centre is a mean and needn't be a level. Weight in a distant band can pull a mark far out, and the centre too.", "Densities of states are of both spins, and are converged to about 5%, except beside narrow peaks and in dips. Those at the Fermi level are averaged over about 0.1 eV, so beside a steep edge they take in its tail.", "The rest of the states lies in shells that aren't named, such as most elements' outer s, or in no orbital, as between the atoms. Most metals' empty p shells aren't projected on, so their neighbours' counts and shares take in part of that weight.", "These states are calculated without spin–orbit coupling, which would split Ir 5d."], "values": {"filled_shells": {"Ru 4d": {"electrons_per_atom": 7.6, "centre_eV": -2.67, "lower_mark_eV": -5.8, "upper_mark_eV": -1.3}, "Ir 5d": {"electrons_per_atom": 8.1, "centre_eV": -3.55, "lower_mark_eV": -6.4, "upper_mark_eV": -1.6}, "Ga 4s": {"electrons_per_atom": 1.0, "centre_eV": -8.06, "lower_mark_eV": -10.6, "upper_mark_eV": -4.7}, "Ga 4p": {"electrons_per_atom": 2.0, "centre_eV": -4.82, "lower_mark_eV": -9.1, "upper_mark_eV": -1.4}}, "states_at_the_fermi_level_per_eV_per_atom": 0.32, "mean_states_per_eV_per_atom_in_ranges_from_the_fermi_level": {"−1.5 to 0 eV": 0.31, "−0.3 to 0 eV": 0.28, "0 to 0.3 eV": 0.3, "0 to 1.5 eV": 0.4}, "shares_at_the_fermi_level_percent": {"Ga 4p": 32, "Ir 5d": 26, "Ru 4d": 24, "Ga 4s": 10, "the rest": 8}, "states_at_the_fermi_level_per_eV_per_atom_of_its_element": {"Ru 4d": 0.52, "Ir 5d": 0.29, "Ga 4s": 0.055, "Ga 4p": 0.18}}, "structure": {"cell": {"a": 5.978, "c": 5.916}, "sites": [["Ru", "2a", 0, 0, 0], ["Ir", "4c", 0, 0.5, 0], ["Ga", "8f", 0.25, 0.25, 0.25]], "relaxed_in": "r²SCAN", "starting_structure": "a calculated one from the Alexandria database"}, "ground_state": {"method": "r²SCAN", "program": "our DFT code", "energy_above_hull_meV_per_atom": 83, "magnetic_order": "none"}, "notes_on_the_results": {"notes": ["Within 1.5 eV of the Fermi level the density of states, per eV and atom and averaged over about 0.1 eV, is highest (0.90) at the lower end of that range. Within 1.5 eV of the Fermi level it is lowest (0.20) at −0.45 eV."]}, "run_times": {"this_property": ["Our DFT code, r²SCAN single point with density of states (7 atoms, 9×9×9 k-mesh, 16×16×16 k-mesh for the density of states): 10 s on 16 vCPUs (AMD EPYC)."]}}